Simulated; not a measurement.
{"formula": "PdHfTe2", "space_group": "P2_1/c", "property": "Bader charges", "method": {"name": "r²SCAN+rVV10, with Bader's analysis of the density", "program": "our DFT code", "known_error": "In our tests on over 100 crystals, our DFT code's and VASP's mean charges of an element differed by 0.01 e in the median, and by about 0.3 e at most, in perchlorates, where our DFT code's match a calculation with all the electrons."}, "notes": ["Sites are numbered by element in the order of the structure's list, and are given only where an element's atoms differ by 0.05 e or more.", "A Bader charge is not an oxidation state: in a salt it's usually smaller, and in an alloy it also counts how the atoms share the space.", "Our own script averages the atoms' charges, and gives any maximum of the density on a bond between two like atoms of a non-metal or metalloid to those atoms.", "The values leave out spin–orbit coupling.", "The remaining notes are on the crystal's structure and ground state.", "Without spin–orbit coupling, a narrow gap in r²SCAN+rVV10 of a compound of Sb, Te, Hg or Tl can be too wide as well as too narrow.", "With spin–orbit coupling a gap in r²SCAN+rVV10 is usually too narrow, so it needn't be nearer the real one than the gap without."], "values": {"mean_charges_e": {"Pd": -0.63, "Hf": 1.77, "Te": -0.57}, "charges_of_unlike_sites_e": {"Te1": -0.63, "Te2": -0.51}, "mean_basin_volumes_Å3": {"Pd": 19.4, "Hf": 14.3, "Te": 36.9}}, "structure": {"cell": {"a": 8.308, "b": 6.847, "c": 8.462, "beta": 116.76}, "sites": [["Pd", "4e", 0.1068, 0.1583, 0.0632], ["Hf", "4e", 0.0269, 0.5356, 0.8095], ["Te", "4e", 0.2283, 0.732, 0.1595], ["Te", "4e", 0.3153, 0.2441, 0.4045]], "relaxed_in": "r²SCAN+rVV10", "starting_structure": "a calculated one from the Alexandria database"}, "ground_state": {"method": "r²SCAN+rVV10", "program": "our DFT code", "energy_above_hull_meV_per_atom": 42, "magnetic_order": "none"}, "notes_on_the_results": {"notes": ["The remaining notes are on the crystal's structure and ground state.", "Spin–orbit coupling takes the ground state's density of states at the Fermi level from 0.00 to 0.03 per eV per atom."]}, "run_times": {"this_property": ["Our DFT code, r²SCAN+rVV10 single point with Bader charges (16 atoms, 90 k-points): 27 s on 16 vCPUs (Intel Xeon)."]}}